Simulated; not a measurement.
{"material": "YC₂ on AlGaN₂(000-1)", "family": "contacts to nitride semiconductors", "design": {"semiconductor": "AlGaN2", "face": "(000-1)", "contact": "YC2"}, "name": "YC₂ on AlGaN₂(000-1)", "semiconductor": "AlGaN2", "semiconductor_face": "(000-1)", "contact": "YC2", "contact_structure": "relaxed from COD 1532420", "contact_space_group": "I4/mmm", "spin": "none, so any magnetic order is left out", "terminating_element": null, "segregated_element": null, "method": "Periodic cells of alternating semiconductor and contact, each with two interfaces and its own orientation of the contact, which takes the strain. The learned potential PET-MAD chose each cell's endings and arrangement. Our DFT code then relaxed all but the semiconductor's middle in r²SCAN (PAW, 480 eV). A barrier joins r²SCAN's Fermi level to the bulk's HSE06 band edges through the electrostatic potential in that middle, with spin–orbit coupling in the valence edge. It is the named face's, and the interface energy is the mean of that face's and the opposite one's. The interface energy is against the bulk semiconductor and the strained contact, whose strain energy is the learned potential's, at the chemical potentials given, which are in the middle of any range that is left free, and against the pure element for any added atoms. That with no reservoir has each cell at the potentials that favour it least, of those that the two crystals allow with the difference between the two mixed elements held as given. A relaxation has settled once its forces are under 0.12 eV/Å and the next step promises under 0.03 eV, or once they are under 0.35 eV/Å and two steps have gained under 0.03 eV.", "check_against_measurements": {"summary": "This method failed its comparison with measurements on such contacts. Against published electron barriers of 13 contacts on GaN and AlN, it was 1.16 eV off (root mean square), though studies of n-type and p-type layers differ by more than that among themselves. Within one study, the difference between two contacts was 1.00 eV off, which is worse than the 0.42 eV of predicting none. AlGaN₂, BN, most compounds and interface energies are unchecked. That comparison came before the search was made to favour stoichiometric faces, and a rerun of most of its cases was still worse than predicting none. The calculated gaps of GaN and AlN are 3.15 and 5.61 eV, against a measured 3.43 (Liu et al., MRS Proceedings) and 6.02 (Physical Review B 82, 075208, 2010). So these values are this method's, and aren't known to be a real contact's.", "properties": {}}, "notes": ["across this face the ordered alloy is a stack of pure planes, and each face is tried with only three of its four endings, so which parent compound's layer the contact meets, and a surplus of up to a plane, needn't be a preference", "on this polar face the barrier is rough, as the potential's slope in the semiconductor's middle is followed in a straight line to the face", "every interface is clean and at 0 K; the search lets the outer 3 to 4 Å of each crystal mix, which for a reactive metal can take up most or all of the contact, as that may be only 11 Å thick", "the search is short and can miss the lowest arrangement, and the barriers have no image lowering or band bending", "the k-mesh is shifted to leave out the zone's centre, so states at a band's very edge aren't sampled; a negative barrier means that the Fermi level lies in the band, and its size is rough", "VASP supplied the band edges' small steps from the k-mesh to the true extrema, and the spin–orbit shift", "the two mixed elements' chemical potentials differ as the energies of formation of AlN and GaN do, or as nearly as the contact allows", "in choosing the cells, any more or less N than a stoichiometric face has was priced at whichever end of the semiconductor's range of chemical potentials favours it least", "AlGaN₂ is an ordered crystal, which stands for the alloy with equal parts", "the search could add or remove outer atoms, so the element that meets the contact needn't be the one that usually ends this face"], "caution": "Some of these results are doubtful; see the notes after them.", "electron_barrier_eV": 2.09, "hole_barrier_eV": 2.1, "hse06_band_gap_eV": 4.18, "interface_energy_J_per_m2": 1.15, "interface_energy_with_no_reservoir_J_per_m2": 1.84, "values_are": "means over the cells", "cells_without_a_result": 0, "barrier_standard_error_eV": 0.36, "barrier_standard_error_is": "from these cells' scatter", "chemical_potentials_against_the_elements_eV": {"Al": -2.6, "Ga": -0.65, "N": -0.65, "Y": -0.67, "C": -0.34}, "cells": [{"contact_face": "(110)", "contact_strains_percent": [4.8, 1.7], "area_angstrom2": 34.3, "formula": "C20Al20Ga16N39Y12", "electron_barrier_eV": 1.39, "hole_barrier_eV": 2.79, "interface_energy_J_per_m2": 1.01, "rough_electron_barrier_at_the_opposite_face_eV": 1.04, "k_mesh": [6, 4, 1], "largest_force_eV_per_angstrom": 0.764, "relaxation_settled": false, "thickest_mixed_layer_angstrom": 0.0, "contact_atoms": 32, "contact_atoms_over_3.6_angstrom_from_the_semiconductors": 23, "structure_from_the_learned_potential": {"lattice_angstrom": [[4.718, 2.724, 0.0], [-3.145, 5.448, 0.0], [0.547, 1.058, 38.943]], "species": ["C", "C", "C", "Y", "Y", "C", "C", "Y", "C", "N", "Y", "N", "N", "Al", "Al", "N", "Al", "N", "N", "N", "Al", "Ga", "Ga", "Ga", "N", "N", "N", "N", "Ga", "Al", "Al", "Al", "Al", "N", "N", "N", "N", "Ga", "Ga", "Ga", "Ga", "N", "N", "N", "N", "Al", "Al", "Al", "Al", "N", "N", "N", "N", "Ga", "Ga", "Ga", "Ga", "N", "N", "N", "N", "Al", "Al", "Al", "Al", "N", "N", "N", "N", "Ga", "Ga", "Ga", "Ga", "N", "N", "N", "N", "Al", "Al", "Al", "Al", "N", "N", "N", "N", "Y", "Y", "C", "C", "C", "C", "Y", "Y", "C", "C", "C", "C", "Y", "Y", "C", "C", "C", "C", "Y", "Y", "C", "C"], "cartesian_positions_angstrom": [[-0.499, 5.239, -16.354], [3.831, 3.272, -15.957], [3.173, 4.404, -15.969], [1.272, 2.194, -15.876], [1.887, 6.553, -15.894], [-0.59, 5.4, -15.09], [1.288, 2.474, -13.628], [3.358, 3.934, -13.495], [2.063, 6.631, -13.024], [2.944, 5.874, -12.332], [-0.837, 5.87, -12.865], [1.624, 2.636, -12.352], [-3.161, 5.061, -12.422], [3.126, 5.538, -10.495], [1.573, 2.739, -10.536], [0.019, 3.602, -9.869], [1.561, 8.11, -10.526], [3.163, 3.666, -10.007], [-1.572, 6.338, -9.957], [1.588, 6.376, -9.796], [0.024, 5.432, -9.67], [3.137, 3.634, -8.001], [1.494, 0.952, -7.889], [1.662, 6.413, -7.827], [-0.008, 5.439, -7.454], [1.613, 2.73, -7.268], [4.688, 2.762, -7.255], [3.152, 5.405, -7.245], [0.008, 3.524, -7.858], [-1.57, 2.709, -5.342], [-0.004, 5.445, -5.406], [-0.009, 0.012, -5.346], [1.591, 2.728, -5.351], [1.563, 6.352, -4.861], [-1.563, 6.351, -4.85], [3.147, 3.631, -4.804], [0.004, 3.638, -4.854], [1.573, 6.356, -2.846], [-1.573, 6.356, -2.846], [3.145, 3.632, -2.846], [0.0, 3.632, -2.846], [-1.573, 2.724, -2.178], [0.0, 5.448, -2.178], [0.0, 0.0, -2.178], [1.573, 2.724, -2.178], [-1.573, 2.724, -0.286], [0.0, 5.448, -0.286], [0.0, 0.0, -0.286], [1.573, 2.724, -0.286], [1.573, 6.356, 0.286], [-1.573, 6.356, 0.286], [3.145, 3.632, 0.286], [0.0, 3.632, 0.286], [1.573, 6.356, 2.252], [-1.573, 6.356, 2.252], [3.145, 3.632, 2.252], [0.0, 3.632, 2.252], [-1.573, 2.724, 2.919], [0.0, 5.448, 2.919], [0.0, 0.0, 2.919], [1.573, 2.724, 2.919], [-1.574, 2.728, 4.805], [0.004, 5.449, 4.804], [0.002, -0.003, 4.806], [1.572, 2.724, 4.814], [1.572, 6.355, 5.408], [-1.569, 6.346, 5.388], [3.15, 3.636, 5.383], [-0.007, 3.638, 5.391], [3.157, 3.649, 7.328], [-1.566, 6.324, 7.334], [-0.025, 3.649, 7.339], [1.578, 6.358, 7.369], [1.56, 2.715, 7.926], [4.712, 2.735, 8.034], [-1.567, 2.723, 8.056], [0.012, 5.452, 8.076], [1.549, 2.686, 9.74], [4.642, 2.757, 9.915], [3.141, 5.398, 9.957], [0.099, 5.498, 9.97], [3.033, 3.579, 10.516], [-1.573, 6.369, 10.59], [1.658, 6.422, 10.6], [0.016, 3.618, 10.622], [-1.652, 4.71, 12.264], [1.563, 2.968, 12.391], [0.714, 1.142, 13.756], [0.264, 4.521, 13.78], [0.61, 0.1, 14.551], [1.212, 4.106, 14.593], [-0.781, 2.49, 15.273], [-0.149, 6.486, 15.255], [2.122, 3.419, 15.281], [-2.401, 4.44, 15.274], [-0.234, 6.707, 17.718], [-0.943, 2.661, 17.779], [1.771, 3.464, 17.793], [-2.277, 4.764, 17.771], [0.416, 5.575, 17.675], [-0.287, 1.54, 17.742], [-2.571, 5.392, 20.366], [1.391, 4.024, 20.415], [-0.656, 2.128, 20.414], [0.117, 6.175, 20.254], [-1.925, 4.277, 20.359], [2.039, 2.908, 20.386]]}, "structure_relaxed_in_r2scan": {"lattice_angstrom": [[4.718, 2.724, 0.0], [-3.145, 5.448, 0.0], [0.58, 0.993, 38.694]], "species": ["C", "C", "C", "Y", "Y", "C", "C", "Y", "C", "N", "Y", "N", "N", "Al", "Al", "N", "Al", "N", "N", "N", "Al", "Ga", "Ga", "Ga", "N", "N", "N", "N", "Ga", "Al", "Al", "Al", "Al", "N", "N", "N", "N", "Ga", "Ga", "Ga", "Ga", "N", "N", "N", "N", "Al", "Al", "Al", "Al", "N", "N", "N", "N", "Ga", "Ga", "Ga", "Ga", "N", "N", "N", "N", "Al", "Al", "Al", "Al", "N", "N", "N", "N", "Ga", "Ga", "Ga", "Ga", "N", "N", "N", "N", "Al", "Al", "Al", "Al", "N", "N", "N", "N", "Y", "Y", "C", "C", "C", "C", "Y", "Y", "C", "C", "C", "C", "Y", "Y", "C", "C", "C", "C", "Y", "Y", "C", "C"], "cartesian_positions_angstrom": [[-0.174, 4.694, -15.936], [3.772, 3.318, -15.967], [3.149, 4.449, -15.965], [1.097, 2.534, -15.877], [1.867, 6.588, -15.944], [-0.818, 5.816, -15.894], [1.202, 2.609, -13.634], [3.326, 3.921, -13.505], [2.046, 6.632, -13.031], [2.793, 5.771, -12.343], [-0.909, 5.924, -13.262], [1.597, 2.539, -12.365], [-3.058, 5.125, -12.458], [3.1, 5.522, -10.503], [1.562, 2.703, -10.547], [0.003, 3.6, -9.892], [1.586, 8.116, -10.55], [3.156, 3.651, -10.02], [-1.588, 6.341, -9.909], [1.548, 6.363, -9.822], [0.01, 5.422, -10.336], [3.151, 3.633, -8.007], [1.562, 0.906, -7.94], [1.574, 6.363, -7.89], [-0.01, 5.434, -7.274], [1.596, 2.724, -7.286], [4.705, 2.74, -7.271], [3.149, 5.428, -7.273], [0.006, 3.608, -7.928], [-1.572, 2.714, -5.379], [-0.007, 5.442, -5.38], [-0.006, 0.006, -5.378], [1.58, 2.724, -5.386], [1.571, 6.354, -4.816], [-1.574, 6.356, -4.81], [3.144, 3.629, -4.802], [0.002, 3.626, -4.813], [1.573, 6.356, -2.846], [-1.573, 6.356, -2.846], [3.145, 3.632, -2.846], [0.0, 3.632, -2.846], [-1.573, 2.724, -2.178], [0.0, 5.448, -2.178], [0.0, 0.0, -2.178], [1.573, 2.724, -2.178], [-1.573, 2.724, -0.286], [0.0, 5.448, -0.286], [0.0, 0.0, -0.286], [1.573, 2.724, -0.286], [1.573, 6.356, 0.286], [-1.573, 6.356, 0.286], [3.145, 3.632, 0.286], [0.0, 3.632, 0.286], [1.573, 6.356, 2.252], [-1.573, 6.356, 2.252], [3.145, 3.632, 2.252], [0.0, 3.632, 2.252], [-1.573, 2.724, 2.919], [0.0, 5.448, 2.919], [0.0, 0.0, 2.919], [1.573, 2.724, 2.919], [-1.576, 2.729, 4.814], [0.001, 5.45, 4.813], [-0.001, -0.003, 4.815], [1.568, 2.723, 4.822], [1.57, 6.356, 5.4], [-1.573, 6.347, 5.384], [3.144, 3.636, 5.376], [-0.007, 3.639, 5.386], [3.151, 3.648, 7.336], [-1.567, 6.33, 7.345], [-0.024, 3.65, 7.348], [1.576, 6.361, 7.376], [1.559, 2.718, 7.922], [4.709, 2.738, 8.013], [-1.57, 2.723, 8.031], [0.011, 5.454, 8.053], [1.54, 2.694, 9.761], [4.641, 2.763, 9.92], [3.138, 5.405, 9.958], [0.088, 5.493, 9.976], [3.035, 3.587, 10.493], [-1.575, 6.367, 10.558], [1.647, 6.423, 10.566], [0.009, 3.619, 10.579], [-1.666, 4.705, 12.268], [1.585, 2.961, 12.438], [0.624, 1.136, 13.672], [0.243, 4.542, 13.703], [0.531, 0.088, 14.472], [1.168, 4.108, 14.551], [-0.846, 2.515, 15.208], [-0.232, 6.428, 15.246], [2.109, 3.369, 15.12], [-2.442, 4.418, 15.158], [-0.269, 6.806, 17.682], [-1.038, 2.658, 17.666], [1.66, 3.512, 17.651], [-2.324, 4.784, 17.698], [0.279, 5.603, 17.621], [-0.322, 1.571, 17.615], [-2.594, 5.444, 20.228], [1.337, 4.059, 20.186], [-0.701, 2.144, 20.206], [0.064, 6.226, 20.114], [-2.01, 4.286, 20.221], [2.011, 2.964, 20.186]]}}, {"contact_face": "(103)", "contact_strains_percent": [-0.5, -1.2], "area_angstrom2": 68.5, "formula": "C36Al32Ga32N68Y22", "electron_barrier_eV": 2.83, "hole_barrier_eV": 1.35, "interface_energy_J_per_m2": 1.34, "rough_electron_barrier_at_the_opposite_face_eV": 0.46, "k_mesh": [4, 4, 1], "largest_force_eV_per_angstrom": 0.235, "relaxation_settled": true, "thickest_mixed_layer_angstrom": 0.1, "contact_atoms": 58, "contact_atoms_over_3.6_angstrom_from_the_semiconductors": 34, "structure_from_the_learned_potential": {"lattice_angstrom": [[6.291, 5.448, 0.0], [-6.291, 5.448, 0.0], [0.063, 2.073, 33.957]], "species": ["C", "C", "C", "Y", "Y", "Y", "C", "C", "C", "C", "C", "Y", "C", "N", "Y", "N", "Y", "N", "N", "Y", "Ga", "Ga", "N", "Ga", "N", "N", "N", "N", "N", "N", "N", "Ga", "Ga", "Ga", "Ga", "Ga", "Al", "Al", "Al", "Al", "Al", "Al", "Al", "Al", "N", "N", "N", "N", "N", "N", "N", "N", "Ga", "Ga", "Ga", "Ga", "Ga", "Ga", "Ga", "Ga", "N", "N", "N", "N", "N", "N", "N", "N", "Al", "Al", "Al", "Al", "Al", "Al", "Al", "Al", "N", "N", "N", "N", "N", "N", "N", "N", "Ga", "Ga", "Ga", "Ga", "Ga", "Ga", "Ga", "Ga", "N", "N", "N", "N", "N", "N", "N", "N", "Al", "Al", "Al", "Al", "Al", "Al", "Al", "Al", "N", "N", "N", "N", "N", "N", "N", "N", "Ga", "Ga", "Ga", "Ga", "Ga", "Ga", "Ga", "Ga", "N", "N", "N", "N", "N", "N", "N", "N", "Al", "Al", "Al", "Al", "Al", "Al", "Al", "Al", "N", "N", "N", "N", "N", "N", "N", "N", "C", "Y", "Y", "Y", "C", "C", "C", "C", "C", "Y", "Y", "Y", "C", "C", "C", "C", "C", "C", "Y", "Y", "Y", "C", "C", "C", "C", "C", "C", "Y", "Y", "Y", "C", "C", "C", "C", "C", "C", "Y", "Y", "Y", "C", "C", "C"], "cartesian_positions_angstrom": [[1.631, 9.078, -12.798], [1.615, 5.43, -12.941], [-4.666, 7.249, -12.865], [-0.281, 10.918, -12.873], [-0.246, 7.223, -12.834], [-0.11, 3.627, -12.394], [-1.711, 9.07, -12.049], [-1.537, 5.564, -11.174], [4.76, 7.144, -11.237], [-1.721, 6.045, -10.019], [-2.205, 9.034, -10.874], [-3.321, 3.599, -10.897], [4.716, 6.581, -10.104], [-4.69, 5.22, -9.758], [2.322, 5.423, -10.738], [0.869, 3.683, -10.193], [-4.046, 7.252, -10.658], [1.545, 7.385, -9.879], [-2.508, 9.05, -9.657], [0.067, 9.091, -9.867], [0.186, 3.663, -8.366], [4.691, 6.396, -8.08], [-1.487, 2.785, -7.48], [1.524, 6.532, -8.062], [3.109, 5.502, -7.399], [0.06, 5.438, -7.424], [-3.095, 5.473, -7.197], [6.202, 5.491, -7.25], [1.614, 8.209, -7.126], [1.584, 2.608, -7.418], [-1.589, 8.078, -7.219], [-3.133, 3.666, -7.664], [-1.548, 6.291, -8.009], [3.158, 3.617, -7.819], [-4.725, 6.151, -7.974], [-0.03, 9.083, -7.032], [-3.126, 5.466, -5.316], [-1.658, 8.088, -5.292], [-1.513, 2.74, -5.432], [0.021, 5.422, -5.473], [1.652, 8.118, -5.233], [-0.023, 0.123, -5.306], [1.561, 2.704, -5.468], [3.128, 5.46, -5.439], [-4.71, 6.365, -4.818], [3.121, 3.633, -4.873], [-3.086, 3.631, -4.83], [-1.54, 6.319, -4.803], [-0.016, 9.094, -4.918], [4.676, 6.388, -4.848], [0.03, 3.626, -4.877], [1.568, 6.319, -4.823], [-4.718, 6.356, -2.846], [3.145, 3.632, -2.846], [-3.145, 3.632, -2.846], [-1.573, 6.356, -2.846], [0.0, 9.08, -2.846], [4.718, 6.356, -2.846], [0.0, 3.632, -2.846], [1.573, 6.356, -2.846], [-3.145, 5.448, -2.178], [-1.573, 8.172, -2.178], [-1.573, 2.724, -2.178], [0.0, 5.448, -2.178], [1.573, 8.172, -2.178], [0.0, 0.0, -2.178], [1.573, 2.724, -2.178], [3.145, 5.448, -2.178], [-3.145, 5.448, -0.286], [-1.573, 8.172, -0.286], [-1.573, 2.724, -0.286], [0.0, 5.448, -0.286], [1.573, 8.172, -0.286], [0.0, 0.0, -0.286], [1.573, 2.724, -0.286], [3.145, 5.448, -0.286], [-4.718, 6.356, 0.286], [3.145, 3.632, 0.286], [-3.145, 3.632, 0.286], [-1.573, 6.356, 0.286], [0.0, 9.08, 0.286], [4.718, 6.356, 0.286], [0.0, 3.632, 0.286], [1.573, 6.356, 0.286], [-4.718, 6.356, 2.252], [3.145, 3.632, 2.252], [-3.145, 3.632, 2.252], [-1.573, 6.356, 2.252], [0.0, 9.08, 2.252], [4.718, 6.356, 2.252], [0.0, 3.632, 2.252], [1.573, 6.356, 2.252], [-3.145, 5.448, 2.919], [-1.573, 8.172, 2.919], [-1.573, 2.724, 2.919], [0.0, 5.448, 2.919], [1.573, 8.172, 2.919], [0.0, 0.0, 2.919], [1.573, 2.724, 2.919], [3.145, 5.448, 2.919], [-3.145, 5.446, 4.826], [-1.561, 8.173, 4.815], [-1.573, 2.725, 4.814], [-0.001, 5.452, 4.809], [1.568, 8.176, 4.825], [0.005, -0.003, 4.814], [1.569, 2.718, 4.815], [3.145, 5.451, 4.822], [-4.722, 6.353, 5.394], [3.148, 3.622, 5.353], [-3.145, 3.626, 5.389], [-1.569, 6.358, 5.386], [-0.0, 9.088, 5.409], [4.728, 6.357, 5.375], [-0.004, 3.639, 5.383], [1.563, 6.356, 5.383], [3.162, 3.606, 7.295], [-0.025, 3.657, 7.341], [-1.57, 6.364, 7.35], [4.764, 6.355, 7.334], [1.545, 6.36, 7.35], [-3.152, 3.613, 7.362], [-4.737, 6.348, 7.367], [0.014, 9.106, 7.401], [3.157, 5.434, 7.883], [1.563, 2.752, 7.962], [-3.141, 5.447, 7.981], [1.572, 8.158, 8.028], [-1.572, 8.174, 8.021], [-1.566, 2.712, 8.022], [-0.024, 5.452, 8.069], [0.003, 0.019, 8.098], [3.165, 5.403, 9.709], [1.576, 2.751, 9.81], [-3.136, 5.447, 9.852], [1.544, 8.137, 9.961], [-1.642, 2.637, 9.913], [-1.479, 8.227, 9.92], [-0.022, 5.536, 9.996], [0.017, 0.013, 10.11], [-3.142, 3.628, 10.439], [1.646, 6.278, 10.451], [0.039, 9.086, 10.524], [-4.631, 6.446, 10.489], [-0.057, 3.615, 10.475], [3.146, 3.64, 10.514], [4.623, 6.315, 10.566], [-1.638, 6.404, 10.608], [0.065, 3.553, 11.889], [-3.198, 7.442, 12.15], [2.988, 5.764, 12.36], [-3.272, 3.812, 12.642], [1.114, 3.833, 12.67], [-5.135, 5.644, 13.083], [1.756, 7.5, 13.661], [-4.252, 5.79, 13.982], [1.878, 3.862, 13.77], [-0.002, 2.119, 14.137], [0.188, 5.73, 14.195], [0.072, 9.154, 14.067], [-1.843, 7.458, 14.334], [4.47, 5.673, 14.42], [-1.876, 3.885, 14.577], [-1.258, 3.922, 15.699], [-1.392, 7.456, 15.537], [4.972, 5.679, 15.594], [3.031, 3.868, 15.86], [2.975, 7.509, 15.828], [-3.116, 5.686, 16.151], [1.098, 9.327, 16.222], [1.116, 2.056, 16.254], [1.182, 5.698, 16.33], [1.71, 9.353, 17.358], [1.736, 2.052, 17.384], [1.784, 5.685, 17.467], [-0.131, 3.895, 17.866], [-0.18, 7.509, 17.782], [-0.153, 0.254, 17.842], [4.176, 3.856, 18.053], [-2.149, 2.083, 18.018], [-1.992, 5.71, 18.335], [-1.538, 9.29, 19.21], [-1.56, 2.106, 19.17], [-1.509, 5.7, 19.538], [-3.5, 3.906, 19.45], [-3.489, 7.498, 19.487], [2.888, 5.687, 19.564], [1.063, 3.902, 19.917], [1.032, 7.484, 19.853], [-5.241, 5.701, 19.953]]}, "structure_relaxed_in_r2scan": {"lattice_angstrom": [[6.291, 5.448, 0.0], [-6.291, 5.448, 0.0], [0.439, 1.99, 34.011]], "species": ["C", "C", "C", "Y", "Y", "Y", "C", "C", "C", "C", "C", "Y", "C", "N", "Y", "N", "Y", "N", "N", "Y", "Ga", "Ga", "N", "Ga", "N", "N", "N", "N", "N", "N", "N", "Ga", "Ga", "Ga", "Ga", "Ga", "Al", "Al", "Al", "Al", "Al", "Al", "Al", "Al", "N", "N", "N", "N", "N", "N", "N", "N", "Ga", "Ga", "Ga", "Ga", "Ga", "Ga", "Ga", "Ga", "N", "N", "N", "N", "N", "N", "N", "N", "Al", "Al", "Al", "Al", "Al", "Al", "Al", "Al", "N", "N", "N", "N", "N", "N", "N", "N", "Ga", "Ga", "Ga", "Ga", "Ga", "Ga", "Ga", "Ga", "N", "N", "N", "N", "N", "N", "N", "N", "Al", "Al", "Al", "Al", "Al", "Al", "Al", "Al", "N", "N", "N", "N", "N", "N", "N", "N", "Ga", "Ga", "Ga", "Ga", "Ga", "Ga", "Ga", "Ga", "N", "N", "N", "N", "N", "N", "N", "N", "Al", "Al", "Al", "Al", "Al", "Al", "Al", "Al", "N", "N", "N", "N", "N", "N", "N", "N", "C", "Y", "Y", "Y", "C", "C", "C", "C", "C", "Y", "Y", "Y", "C", "C", "C", "C", "C", "C", "Y", "Y", "Y", "C", "C", "C", "C", "C", "C", "Y", "Y", "Y", "C", "C", "C", "C", "C", "C", "Y", "Y", "Y", "C", "C", "C"], "cartesian_positions_angstrom": [[1.235, 9.141, -12.797], [1.302, 5.491, -12.973], [-4.939, 7.3, -12.901], [-0.611, 11.023, -12.909], [-0.594, 7.244, -12.895], [-0.339, 3.66, -12.345], [-2.018, 9.139, -12.127], [-1.726, 5.613, -11.218], [4.617, 7.186, -11.2], [-1.863, 5.966, -10.006], [-2.383, 9.121, -10.902], [-3.472, 3.67, -10.891], [4.432, 6.789, -10.007], [-4.916, 5.351, -9.815], [2.066, 5.495, -10.768], [0.733, 3.697, -10.155], [-4.234, 7.301, -10.706], [1.247, 7.38, -9.864], [-2.583, 9.128, -9.671], [-0.078, 9.145, -10.058], [0.132, 3.641, -8.291], [4.648, 6.448, -8.013], [-1.42, 2.761, -7.316], [1.468, 6.582, -8.037], [3.065, 5.512, -7.361], [0.023, 5.451, -7.39], [-3.141, 5.431, -7.206], [6.174, 5.474, -7.232], [1.683, 8.233, -7.118], [1.606, 2.611, -7.412], [-1.576, 8.091, -7.24], [-3.026, 3.65, -8.058], [-1.616, 6.263, -8.003], [3.158, 3.641, -7.814], [-4.745, 6.119, -7.991], [0.029, 9.06, -7.147], [-3.147, 5.431, -5.363], [-1.636, 8.101, -5.318], [-1.524, 2.756, -5.439], [0.009, 5.425, -5.461], [1.672, 8.144, -5.269], [-0.042, 0.093, -5.322], [1.553, 2.699, -5.471], [3.12, 5.473, -5.428], [-4.726, 6.357, -4.805], [3.125, 3.634, -4.857], [-3.092, 3.634, -4.771], [-1.561, 6.321, -4.798], [-0.007, 9.085, -4.874], [4.675, 6.387, -4.809], [0.033, 3.633, -4.83], [1.56, 6.338, -4.801], [-4.718, 6.356, -2.846], [3.145, 3.632, -2.846], [-3.145, 3.632, -2.846], [-1.573, 6.356, -2.846], [0.0, 9.08, -2.846], [4.718, 6.356, -2.846], [0.0, 3.632, -2.846], [1.573, 6.356, -2.846], [-3.145, 5.448, -2.178], [-1.573, 8.172, -2.178], [-1.573, 2.724, -2.178], [0.0, 5.448, -2.178], [1.573, 8.172, -2.178], [0.0, 0.0, -2.178], [1.573, 2.724, -2.178], [3.145, 5.448, -2.178], [-3.145, 5.448, -0.286], [-1.573, 8.172, -0.286], [-1.573, 2.724, -0.286], [0.0, 5.448, -0.286], [1.573, 8.172, -0.286], [0.0, 0.0, -0.286], [1.573, 2.724, -0.286], [3.145, 5.448, -0.286], [-4.718, 6.356, 0.286], [3.145, 3.632, 0.286], [-3.145, 3.632, 0.286], [-1.573, 6.356, 0.286], [0.0, 9.08, 0.286], [4.718, 6.356, 0.286], [0.0, 3.632, 0.286], [1.573, 6.356, 0.286], [-4.718, 6.356, 2.252], [3.145, 3.632, 2.252], [-3.145, 3.632, 2.252], [-1.573, 6.356, 2.252], [0.0, 9.08, 2.252], [4.718, 6.356, 2.252], [0.0, 3.632, 2.252], [1.573, 6.356, 2.252], [-3.145, 5.448, 2.919], [-1.573, 8.172, 2.919], [-1.573, 2.724, 2.919], [0.0, 5.448, 2.919], [1.573, 8.172, 2.919], [0.0, 0.0, 2.919], [1.573, 2.724, 2.919], [3.145, 5.448, 2.919], [-3.147, 5.447, 4.831], [-1.559, 8.173, 4.82], [-1.575, 2.725, 4.819], [-0.002, 5.452, 4.815], [1.568, 8.175, 4.83], [0.004, -0.004, 4.821], [1.567, 2.72, 4.819], [3.145, 5.452, 4.826], [-4.721, 6.356, 5.39], [3.149, 3.623, 5.348], [-3.146, 3.627, 5.386], [-1.569, 6.358, 5.384], [0.002, 9.086, 5.406], [4.728, 6.358, 5.372], [-0.005, 3.64, 5.382], [1.563, 6.355, 5.381], [3.163, 3.609, 7.294], [-0.023, 3.659, 7.348], [-1.568, 6.364, 7.356], [4.762, 6.352, 7.34], [1.546, 6.362, 7.359], [-3.154, 3.611, 7.365], [-4.736, 6.35, 7.373], [0.017, 9.104, 7.412], [3.156, 5.431, 7.882], [1.567, 2.756, 7.957], [-3.141, 5.444, 7.968], [1.576, 8.156, 8.033], [-1.575, 8.177, 8.012], [-1.565, 2.712, 8.01], [-0.02, 5.454, 8.065], [0.005, 0.019, 8.086], [3.154, 5.401, 9.716], [1.591, 2.748, 9.814], [-3.142, 5.444, 9.848], [1.55, 8.138, 9.988], [-1.646, 2.637, 9.905], [-1.488, 8.232, 9.922], [-0.023, 5.549, 10.001], [0.024, 0.011, 10.108], [-3.135, 3.631, 10.448], [1.646, 6.274, 10.461], [0.032, 9.082, 10.513], [-4.626, 6.452, 10.464], [-0.057, 3.617, 10.484], [3.147, 3.64, 10.532], [4.624, 6.312, 10.544], [-1.644, 6.403, 10.589], [0.027, 3.568, 11.889], [-3.163, 7.404, 12.169], [3.054, 5.764, 12.374], [-3.118, 3.793, 12.672], [1.067, 3.793, 12.683], [-5.06, 5.604, 13.058], [1.858, 7.49, 13.645], [-4.216, 5.718, 14.008], [1.879, 3.829, 13.747], [0.098, 2.047, 14.231], [0.288, 5.718, 14.263], [0.176, 9.115, 14.074], [-1.758, 7.421, 14.326], [4.534, 5.622, 14.416], [-1.757, 3.862, 14.614], [-1.126, 3.872, 15.738], [-1.254, 7.446, 15.522], [5.045, 5.654, 15.596], [3.155, 3.826, 15.792], [3.094, 7.494, 15.81], [-2.976, 5.656, 16.075], [1.206, 9.307, 16.215], [1.258, 2.031, 16.282], [1.345, 5.656, 16.376], [1.812, 9.341, 17.355], [1.878, 2.022, 17.41], [1.949, 5.66, 17.511], [0.017, 3.878, 17.884], [-0.04, 7.484, 17.77], [-0.042, 0.232, 17.833], [4.268, 3.817, 18.0], [-2.038, 2.07, 17.996], [-1.866, 5.673, 18.354], [-1.447, 9.254, 19.152], [-1.461, 2.085, 19.148], [-1.384, 5.665, 19.554], [-3.444, 3.892, 19.447], [-3.402, 7.457, 19.512], [2.985, 5.658, 19.662], [1.185, 3.861, 19.92], [1.146, 7.47, 19.846], [-5.171, 5.677, 19.968]]}}, {"contact_face": "(211)", "contact_strains_percent": [3.2, -5.3], "area_angstrom2": 51.4, "formula": "C28Al24Ga24N51Y18", "electron_barrier_eV": 2.58, "hole_barrier_eV": 1.61, "interface_energy_J_per_m2": 1.19, "rough_electron_barrier_at_the_opposite_face_eV": 0.59, "depth_of_the_deepest_atom_whose_bonding_differs_from_the_bulks_angstrom": 5.2, "k_mesh": [4, 4, 1], "largest_force_eV_per_angstrom": 0.126, "relaxation_settled": true, "thickest_mixed_layer_angstrom": 1.0, "contact_atoms": 46, "contact_atoms_over_3.6_angstrom_from_the_semiconductors": 26, "structure_from_the_learned_potential": {"lattice_angstrom": [[-6.291, 0.0, 0.0], [-1.573, -8.172, 0.0], [-1.544, -1.4, 34.927]], "species": ["Y", "Y", "C", "C", "C", "C", "Y", "Y", "C", "C", "C", "C", "Y", "Y", "N", "N", "N", "Y", "Y", "N", "Ga", "N", "N", "N", "Ga", "N", "Ga", "Ga", "N", "Ga", "Ga", "Al", "Al", "Al", "Al", "Al", "Al", "N", "N", "N", "N", "N", "N", "Ga", "Ga", "Ga", "Ga", "Ga", "Ga", "N", "N", "N", "N", "N", "N", "Al", "Al", "Al", "Al", "Al", "Al", "N", "N", "N", "N", "N", "N", "Ga", "Ga", "Ga", "Ga", "Ga", "Ga", "N", "N", "N", "N", "N", "N", "Al", "Al", "Al", "Al", "Al", "Al", "N", "N", "N", "N", "N", "N", "Ga", "Ga", "Ga", "Ga", "Ga", "Ga", "N", "N", "N", "N", "N", "N", "Al", "Al", "Al", "Al", "Al", "Al", "N", "N", "N", "N", "N", "N", "Y", "Y", "C", "C", "C", "C", "Y", "Y", "C", "C", "C", "C", "Y", "Y", "C", "C", "C", "C", "Y", "Y", "C", "C", "C", "C", "Y", "Y", "C", "C", "C", "C"], "cartesian_positions_angstrom": [[-1.618, -2.05, -14.498], [-2.352, -6.097, -14.485], [-2.619, 0.098, -13.94], [-3.384, -3.958, -13.822], [-4.647, -6.925, -13.575], [-3.865, -2.851, -13.369], [-4.868, -0.673, -12.852], [-5.708, -4.804, -12.88], [-0.466, -2.626, -12.317], [-7.411, -6.769, -12.293], [-1.013, -1.496, -11.981], [-1.628, -5.613, -11.854], [-3.435, -7.406, -11.378], [-2.775, -3.74, -11.147], [-4.588, -5.443, -10.881], [-4.198, -0.713, -10.3], [-4.919, -4.338, -10.02], [-5.926, -2.292, -10.025], [-6.418, -6.652, -10.089], [-1.778, -2.711, -9.084], [-3.356, -1.5, -8.62], [-3.076, -0.012, -7.372], [-4.852, -2.622, -7.524], [-6.441, -0.068, -7.193], [-1.678, -4.177, -7.675], [-6.375, -5.418, -7.402], [-3.032, -7.199, -8.302], [-4.728, -4.511, -8.034], [-3.162, -5.363, -7.327], [-6.789, -1.978, -7.345], [-6.342, -7.355, -7.234], [-6.291, -5.374, -5.408], [-4.685, -2.698, -5.501], [-3.049, -0.06, -5.436], [-3.175, -5.453, -5.424], [-1.563, -2.763, -5.271], [-0.075, -0.009, -5.297], [-1.59, -4.584, -4.805], [-6.251, -1.818, -4.796], [-6.271, -7.264, -4.997], [-4.724, -4.504, -4.875], [-3.138, -1.832, -4.839], [-3.17, -7.246, -4.796], [-1.573, -4.54, -2.846], [-6.291, -1.816, -2.846], [-6.291, -7.264, -2.846], [-4.718, -4.54, -2.846], [-3.145, -1.816, -2.846], [-3.145, -7.264, -2.846], [-6.291, -5.448, -2.178], [-4.718, -2.724, -2.178], [-3.145, 0.0, -2.178], [-3.145, -5.448, -2.178], [-1.573, -2.724, -2.178], [0.0, 0.0, -2.178], [-6.291, -5.448, -0.286], [-4.718, -2.724, -0.286], [-3.145, 0.0, -0.286], [-3.145, -5.448, -0.286], [-1.573, -2.724, -0.286], [0.0, 0.0, -0.286], [-1.573, -4.54, 0.286], [-6.291, -1.816, 0.286], [-6.291, -7.264, 0.286], [-4.718, -4.54, 0.286], [-3.145, -1.816, 0.286], [-3.145, -7.264, 0.286], [-1.573, -4.54, 2.252], [-6.291, -1.816, 2.252], [-6.291, -7.264, 2.252], [-4.718, -4.54, 2.252], [-3.145, -1.816, 2.252], [-3.145, -7.264, 2.252], [-6.291, -5.448, 2.919], [-4.718, -2.724, 2.919], [-3.145, 0.0, 2.919], [-3.145, -5.448, 2.919], [-1.573, -2.724, 2.919], [0.0, 0.0, 2.919], [-6.294, -5.452, 4.815], [-4.718, -2.721, 4.823], [-3.144, 0.001, 4.82], [-3.143, -5.448, 4.809], [-1.568, -2.718, 4.81], [0.002, -0.001, 4.814], [-1.575, -4.533, 5.381], [-6.294, -1.81, 5.401], [-6.294, -7.268, 5.397], [-4.719, -4.548, 5.372], [-3.138, -1.816, 5.388], [-3.142, -7.263, 5.389], [-4.718, -4.566, 7.318], [-3.12, -1.819, 7.348], [-3.133, -7.263, 7.349], [-6.304, -7.278, 7.365], [-1.584, -4.513, 7.335], [-6.3, -1.794, 7.375], [-6.313, -5.441, 7.979], [-4.712, -2.743, 7.94], [-3.137, -5.446, 8.011], [-3.137, -0.002, 8.004], [-1.561, -2.722, 8.069], [-1.585, -8.155, 8.078], [-4.718, -2.819, 9.777], [-6.377, -5.421, 9.834], [-3.114, -0.01, 9.879], [-3.127, -5.454, 9.895], [-1.594, -8.121, 10.015], [-1.529, -2.686, 9.998], [-1.602, -4.524, 10.6], [-4.739, -4.601, 10.46], [-6.237, -7.244, 10.517], [-3.176, -1.84, 10.498], [-6.188, -1.793, 10.512], [-3.212, -7.224, 10.621], [-5.032, -6.14, 12.174], [-4.615, -1.559, 12.213], [-5.831, -3.906, 13.137], [-6.809, -7.718, 13.347], [-6.387, -2.803, 13.446], [-7.298, -6.57, 13.545], [-1.958, -4.435, 12.907], [-1.083, -0.593, 14.042], [-2.966, -2.499, 14.134], [-3.706, -6.597, 14.388], [-3.279, -1.527, 14.908], [-4.09, -5.467, 14.85], [-5.867, -7.444, 15.671], [-5.121, -3.357, 15.604], [-6.126, -1.205, 16.193], [-6.83, -5.28, 16.288], [-1.906, -8.222, 16.527], [-1.057, -4.156, 16.606], [-2.091, -2.01, 17.234], [-2.847, -6.056, 17.084], [-4.647, -8.034, 17.832], [-3.866, -3.952, 17.799], [-5.112, -6.892, 18.213], [-4.37, -2.826, 18.177], [-5.378, -0.683, 18.78], [-6.129, -4.765, 18.856], [-1.652, -6.702, 19.38], [-0.863, -2.628, 19.468], [-2.144, -5.569, 19.742], [-1.356, -1.481, 19.795]]}, "structure_relaxed_in_r2scan": {"lattice_angstrom": [[-6.291, 0.0, 0.0], [-1.573, -8.172, 0.0], [-1.674, -1.507, 34.847]], "species": ["Y", "Y", "C", "C", "C", "C", "Y", "Y", "C", "C", "C", "C", "Y", "Y", "N", "N", "N", "Y", "Y", "N", "Ga", "N", "N", "N", "Ga", "N", "Ga", "Ga", "N", "Ga", "Ga", "Al", "Al", "Al", "Al", "Al", "Al", "N", "N", "N", "N", "N", "N", "Ga", "Ga", "Ga", "Ga", "Ga", "Ga", "N", "N", "N", "N", "N", "N", "Al", "Al", "Al", "Al", "Al", "Al", "N", "N", "N", "N", "N", "N", "Ga", "Ga", "Ga", "Ga", "Ga", "Ga", "N", "N", "N", "N", "N", "N", "Al", "Al", "Al", "Al", "Al", "Al", "N", "N", "N", "N", "N", "N", "Ga", "Ga", "Ga", "Ga", "Ga", "Ga", "N", "N", "N", "N", "N", "N", "Al", "Al", "Al", "Al", "Al", "Al", "N", "N", "N", "N", "N", "N", "Y", "Y", "C", "C", "C", "C", "Y", "Y", "C", "C", "C", "C", "Y", "Y", "C", "C", "C", "C", "Y", "Y", "C", "C", "C", "C", "Y", "Y", "C", "C", "C", "C"], "cartesian_positions_angstrom": [[-1.562, -2.099, -14.435], [-2.338, -6.206, -14.52], [-2.573, 0.025, -13.893], [-3.313, -4.039, -13.869], [-4.645, -7.008, -13.542], [-3.797, -2.951, -13.373], [-4.815, -0.782, -12.799], [-5.614, -4.841, -12.937], [-0.381, -2.703, -12.285], [-7.413, -6.839, -12.292], [-0.929, -1.563, -11.964], [-1.58, -5.666, -11.957], [-3.442, -7.567, -11.33], [-2.69, -3.778, -11.093], [-4.533, -5.431, -10.953], [-4.098, -0.753, -10.337], [-4.76, -4.361, -9.975], [-5.851, -2.324, -9.962], [-6.309, -6.54, -10.084], [-1.722, -2.655, -9.003], [-3.33, -1.541, -8.6], [-3.119, -0.074, -7.32], [-4.898, -2.665, -7.539], [-6.45, -0.12, -7.216], [-1.694, -4.759, -8.436], [-6.34, -5.504, -7.406], [-3.114, -7.277, -8.255], [-4.694, -4.557, -8.012], [-3.15, -5.432, -7.313], [-6.947, -2.087, -7.374], [-6.37, -7.423, -7.281], [-6.309, -5.387, -5.446], [-4.715, -2.694, -5.524], [-3.074, -0.064, -5.412], [-3.155, -5.442, -5.446], [-1.553, -2.746, -5.268], [-0.082, -0.032, -5.314], [-1.583, -4.566, -4.8], [-6.244, -1.813, -4.737], [-6.291, -7.269, -4.94], [-4.733, -4.509, -4.876], [-3.151, -1.842, -4.818], [-3.171, -7.249, -4.79], [-1.573, -4.54, -2.846], [-6.291, -1.816, -2.846], [-6.291, -7.264, -2.846], [-4.718, -4.54, -2.846], [-3.145, -1.816, -2.846], [-3.145, -7.264, -2.846], [-6.291, -5.448, -2.178], [-4.718, -2.724, -2.178], [-3.145, 0.0, -2.178], [-3.145, -5.448, -2.178], [-1.573, -2.724, -2.178], [0.0, 0.0, -2.178], [-6.291, -5.448, -0.286], [-4.718, -2.724, -0.286], [-3.145, 0.0, -0.286], [-3.145, -5.448, -0.286], [-1.573, -2.724, -0.286], [0.0, 0.0, -0.286], [-1.573, -4.54, 0.286], [-6.291, -1.816, 0.286], [-6.291, -7.264, 0.286], [-4.718, -4.54, 0.286], [-3.145, -1.816, 0.286], [-3.145, -7.264, 0.286], [-1.573, -4.54, 2.252], [-6.291, -1.816, 2.252], [-6.291, -7.264, 2.252], [-4.718, -4.54, 2.252], [-3.145, -1.816, 2.252], [-3.145, -7.264, 2.252], [-6.291, -5.448, 2.919], [-4.718, -2.724, 2.919], [-3.145, 0.0, 2.919], [-3.145, -5.448, 2.919], [-1.573, -2.724, 2.919], [0.0, 0.0, 2.919], [-6.296, -5.452, 4.82], [-4.719, -2.72, 4.829], [-3.145, 0.002, 4.826], [-3.144, -5.449, 4.815], [-1.569, -2.716, 4.816], [0.0, 0.0, 4.822], [-1.576, -4.529, 5.374], [-6.294, -1.808, 5.396], [-6.294, -7.266, 5.392], [-4.719, -4.546, 5.364], [-3.138, -1.815, 5.381], [-3.142, -7.262, 5.384], [-4.718, -4.564, 7.319], [-3.118, -1.817, 7.353], [-3.134, -7.267, 7.358], [-6.304, -7.277, 7.374], [-1.587, -4.51, 7.338], [-6.302, -1.793, 7.384], [-6.313, -5.436, 7.962], [-4.71, -2.74, 7.926], [-3.14, -5.446, 7.99], [-3.139, -0.003, 7.993], [-1.562, -2.72, 8.06], [-1.582, -8.156, 8.067], [-4.714, -2.813, 9.773], [-6.372, -5.41, 9.831], [-3.125, -0.012, 9.892], [-3.14, -5.458, 9.89], [-1.586, -8.129, 10.031], [-1.539, -2.693, 10.017], [-1.611, -4.533, 10.571], [-4.734, -4.592, 10.453], [-6.24, -7.22, 10.479], [-3.18, -1.838, 10.503], [-6.189, -1.808, 10.502], [-3.209, -7.226, 10.586], [-5.082, -6.162, 12.21], [-4.628, -1.706, 12.282], [-5.904, -4.002, 13.09], [-6.884, -7.841, 13.255], [-6.451, -2.887, 13.429], [-7.37, -6.695, 13.495], [-1.979, -4.528, 12.913], [-1.139, -0.727, 14.022], [-2.942, -2.671, 14.206], [-3.733, -6.732, 14.4], [-3.389, -1.605, 14.791], [-4.16, -5.59, 14.792], [-5.898, -7.607, 15.584], [-5.135, -3.47, 15.494], [-6.178, -1.365, 16.179], [-6.884, -5.434, 16.206], [-1.95, -8.38, 16.491], [-1.097, -4.313, 16.531], [-2.158, -2.185, 17.173], [-2.915, -6.212, 17.011], [-4.689, -8.221, 17.77], [-3.91, -4.109, 17.726], [-5.186, -7.069, 18.096], [-4.428, -2.994, 18.124], [-5.429, -0.861, 18.729], [-6.164, -4.939, 18.742], [-1.723, -6.858, 19.32], [-0.923, -2.82, 19.401], [-2.224, -5.721, 19.638], [-1.426, -1.682, 19.731]]}}, {"contact_face": "(211)", "contact_strains_percent": [3.2, -5.3], "area_angstrom2": 51.4, "formula": "C28Al24Ga25N51Y18", "electron_barrier_eV": 1.55, "hole_barrier_eV": 2.63, "interface_energy_J_per_m2": 1.08, "rough_electron_barrier_at_the_opposite_face_eV": 0.8, "depth_of_the_deepest_atom_whose_bonding_differs_from_the_bulks_angstrom": 5.2, "k_mesh": [4, 4, 1], "largest_force_eV_per_angstrom": 0.297, "relaxation_settled": true, "thickest_mixed_layer_angstrom": 0.6, "contact_atoms": 46, "contact_atoms_over_3.6_angstrom_from_the_semiconductors": 27, "structure_from_the_learned_potential": {"lattice_angstrom": [[-6.291, 0.0, 0.0], [-1.573, -8.172, 0.0], [1.402, 0.697, 35.34]], "species": ["Y", "Y", "C", "C", "C", "C", "Y", "Y", "C", "C", "C", "C", "Y", "Y", "N", "N", "N", "Y", "Ga", "N", "Ga", "N", "N", "N", "N", "Ga", "Ga", "N", "Ga", "Ga", "Al", "Al", "Al", "Al", "Al", "Al", "N", "N", "N", "N", "N", "N", "Ga", "Ga", "Ga", "Ga", "Ga", "Ga", "N", "N", "N", "N", "N", "N", "Al", "Al", "Al", "Al", "Al", "Al", "N", "N", "N", "N", "N", "N", "Ga", "Ga", "Ga", "Ga", "Ga", "Ga", "N", "N", "N", "N", "N", "N", "Al", "Al", "Al", "Al", "Al", "Al", "N", "N", "N", "N", "N", "N", "Ga", "Ga", "Ga", "Ga", "Ga", "Ga", "N", "N", "N", "N", "N", "N", "Al", "Al", "Al", "Al", "Al", "Al", "N", "N", "N", "N", "N", "N", "Y", "Ga", "Y", "Y", "C", "C", "C", "C", "C", "C", "Y", "Y", "C", "C", "Y", "Y", "C", "C", "C", "C", "Y", "Y", "C", "C", "C", "C", "Y", "Y", "C", "C", "C", "C"], "cartesian_positions_angstrom": [[-4.535, -0.709, -14.251], [-5.361, -4.786, -14.169], [-3.525, -2.888, -13.636], [-4.307, -6.895, -13.552], [-3.849, -8.044, -13.198], [-3.051, -3.994, -13.162], [-1.373, -2.032, -12.523], [-2.136, -6.064, -12.165], [-1.036, -8.251, -12.06], [-0.238, -4.163, -11.9], [-5.243, -1.23, -11.774], [-6.103, -5.314, -11.576], [-4.992, -7.477, -10.955], [-4.19, -3.317, -10.999], [-2.315, -1.632, -10.415], [-3.583, -5.536, -10.131], [-2.998, -6.786, -9.874], [-0.341, -0.556, -9.78], [-2.893, -1.825, -8.49], [-4.627, -2.806, -8.858], [-4.541, -4.7, -8.33], [-6.115, -5.464, -7.412], [0.078, -0.095, -7.378], [-3.09, -0.142, -7.378], [-1.49, -2.714, -7.4], [-1.457, -4.566, -7.615], [-5.745, -2.184, -7.359], [-3.102, -5.419, -7.262], [-6.189, -7.335, -8.246], [-3.117, -7.25, -7.769], [-6.202, -5.474, -5.43], [-4.77, -2.712, -5.26], [-3.148, -0.058, -5.454], [-3.141, -5.44, -5.35], [-1.597, -2.689, -5.414], [0.025, -0.001, -5.423], [-1.524, -4.544, -4.91], [-6.372, -1.772, -4.742], [-6.265, -7.276, -4.863], [-4.695, -4.548, -4.793], [-3.16, -1.836, -4.812], [-3.146, -7.271, -4.884], [-1.573, -4.54, -2.846], [-6.291, -1.816, -2.846], [-6.291, -7.264, -2.846], [-4.718, -4.54, -2.846], [-3.145, -1.816, -2.846], [-3.145, -7.264, -2.846], [-6.291, -5.448, -2.178], [-4.718, -2.724, -2.178], [-3.145, 0.0, -2.178], [-3.145, -5.448, -2.178], [-1.573, -2.724, -2.178], [0.0, 0.0, -2.178], [-6.291, -5.448, -0.286], [-4.718, -2.724, -0.286], [-3.145, 0.0, -0.286], [-3.145, -5.448, -0.286], [-1.573, -2.724, -0.286], [0.0, 0.0, -0.286], [-1.573, -4.54, 0.286], [-6.291, -1.816, 0.286], [-6.291, -7.264, 0.286], [-4.718, -4.54, 0.286], [-3.145, -1.816, 0.286], [-3.145, -7.264, 0.286], [-1.573, -4.54, 2.252], [-6.291, -1.816, 2.252], [-6.291, -7.264, 2.252], [-4.718, -4.54, 2.252], [-3.145, -1.816, 2.252], [-3.145, -7.264, 2.252], [-6.291, -5.448, 2.919], [-4.718, -2.724, 2.919], [-3.145, 0.0, 2.919], [-3.145, -5.448, 2.919], [-1.573, -2.724, 2.919], [0.0, 0.0, 2.919], [-6.29, -5.451, 4.805], [-4.716, -2.725, 4.806], [-3.146, 0.003, 4.807], [-3.146, -5.447, 4.81], [-1.571, -2.724, 4.805], [0.004, 0.004, 4.807], [-1.568, -4.541, 5.388], [-6.289, -1.814, 5.384], [-6.289, -7.263, 5.41], [-4.725, -4.542, 5.394], [-3.144, -1.814, 5.392], [-3.145, -7.266, 5.389], [-6.286, -1.806, 7.325], [-3.142, -1.8, 7.337], [-3.142, -7.263, 7.336], [-1.56, -4.55, 7.335], [-4.74, -4.55, 7.345], [-6.29, -7.261, 7.374], [-3.146, -5.438, 7.983], [-4.715, -2.716, 8.006], [-1.566, -2.722, 7.998], [-0.007, -0.01, 8.032], [-4.706, -8.166, 8.047], [-6.304, -5.455, 8.082], [-3.146, -5.42, 9.841], [-4.714, -2.754, 9.854], [-1.567, -2.747, 9.845], [-1.62, -8.161, 9.906], [-4.637, -8.095, 9.928], [-6.33, -5.485, 10.004], [-4.727, -4.555, 10.434], [-3.104, -7.182, 10.547], [-1.62, -4.516, 10.592], [-3.104, -1.804, 10.596], [-6.313, -7.343, 10.602], [-6.286, -1.839, 10.616], [-4.632, -0.972, 12.147], [-4.606, -4.272, 12.337], [-2.114, -6.178, 12.524], [-1.534, -2.61, 12.667], [-6.304, -4.817, 13.211], [-0.019, 0.004, 13.747], [-6.17, -1.235, 14.13], [-7.069, -4.608, 14.265], [-3.123, -1.386, 14.282], [-3.593, -5.853, 14.519], [-5.949, -7.003, 14.92], [-5.123, -3.218, 14.957], [-3.334, -1.375, 15.563], [-4.087, -5.613, 15.708], [-1.122, -0.176, 16.152], [-1.941, -4.358, 16.29], [-6.575, -2.257, 16.954], [-7.334, -6.379, 16.946], [-6.014, -3.368, 17.336], [-6.767, -7.511, 17.288], [-4.193, -1.399, 17.874], [-5.022, -5.497, 17.935], [-3.198, -3.548, 18.539], [-3.935, -7.629, 18.465], [-2.732, -4.676, 18.944], [-1.898, -0.59, 18.855], [-0.928, -2.742, 19.513], [-1.687, -6.817, 19.498], [-6.243, -4.882, 20.244], [-5.426, -0.797, 20.174], [-5.737, -6.014, 20.569], [-4.956, -1.936, 20.538]]}, "structure_relaxed_in_r2scan": {"lattice_angstrom": [[-6.291, 0.0, 0.0], [-1.573, -8.172, 0.0], [1.581, 0.811, 35.291]], "species": ["Y", "Y", "C", "C", "C", "C", "Y", "Y", "C", "C", "C", "C", "Y", "Y", "N", "N", "N", "Y", "Ga", "N", "Ga", "N", "N", "N", "N", "Ga", "Ga", "N", "Ga", "Ga", "Al", "Al", "Al", "Al", "Al", "Al", "N", "N", "N", "N", "N", "N", "Ga", "Ga", "Ga", "Ga", "Ga", "Ga", "N", "N", "N", "N", "N", "N", "Al", "Al", "Al", "Al", "Al", "Al", "N", "N", "N", "N", "N", "N", "Ga", "Ga", "Ga", "Ga", "Ga", "Ga", "N", "N", "N", "N", "N", "N", "Al", "Al", "Al", "Al", "Al", "Al", "N", "N", "N", "N", "N", "N", "Ga", "Ga", "Ga", "Ga", "Ga", "Ga", "N", "N", "N", "N", "N", "N", "Al", "Al", "Al", "Al", "Al", "Al", "N", "N", "N", "N", "N", "N", "Y", "Ga", "Y", "Y", "C", "C", "C", "C", "C", "C", "Y", "Y", "C", "C", "Y", "Y", "C", "C", "C", "C", "Y", "Y", "C", "C", "C", "C", "Y", "Y", "C", "C", "C", "C"], "cartesian_positions_angstrom": [[-4.574, -0.724, -14.17], [-5.34, -4.761, -14.168], [-3.586, -2.857, -13.613], [-4.37, -6.883, -13.526], [-3.862, -8.018, -13.199], [-3.06, -3.962, -13.159], [-1.414, -2.017, -12.54], [-2.176, -5.997, -12.166], [-1.075, -8.178, -12.056], [-0.276, -4.121, -11.894], [-5.286, -1.17, -11.762], [-6.118, -5.269, -11.592], [-5.0, -7.371, -10.934], [-4.241, -3.184, -11.04], [-2.323, -1.63, -10.4], [-3.698, -5.525, -10.105], [-3.03, -6.788, -9.836], [-0.355, -0.556, -9.811], [-2.909, -1.815, -8.497], [-4.639, -2.803, -8.851], [-4.535, -4.7, -8.36], [-6.122, -5.47, -7.397], [0.066, -0.107, -7.365], [-3.075, -0.133, -7.359], [-1.486, -2.722, -7.391], [-1.459, -4.569, -7.645], [-5.768, -2.18, -7.384], [-3.102, -5.41, -7.246], [-6.194, -7.348, -8.2], [-3.115, -7.231, -7.809], [-6.206, -5.47, -5.434], [-4.777, -2.707, -5.274], [-3.146, -0.053, -5.456], [-3.141, -5.44, -5.352], [-1.592, -2.699, -5.42], [0.022, -0.001, -5.426], [-1.528, -4.547, -4.875], [-6.366, -1.771, -4.735], [-6.267, -7.272, -4.851], [-4.696, -4.542, -4.787], [-3.158, -1.836, -4.81], [-3.144, -7.27, -4.853], [-1.573, -4.54, -2.846], [-6.291, -1.816, -2.846], [-6.291, -7.264, -2.846], [-4.718, -4.54, -2.846], [-3.145, -1.816, -2.846], [-3.145, -7.264, -2.846], [-6.291, -5.448, -2.178], [-4.718, -2.724, -2.178], [-3.145, 0.0, -2.178], [-3.145, -5.448, -2.178], [-1.573, -2.724, -2.178], [0.0, 0.0, -2.178], [-6.291, -5.448, -0.286], [-4.718, -2.724, -0.286], [-3.145, 0.0, -0.286], [-3.145, -5.448, -0.286], [-1.573, -2.724, -0.286], [0.0, 0.0, -0.286], [-1.573, -4.54, 0.286], [-6.291, -1.816, 0.286], [-6.291, -7.264, 0.286], [-4.718, -4.54, 0.286], [-3.145, -1.816, 0.286], [-3.145, -7.264, 0.286], [-1.573, -4.54, 2.252], [-6.291, -1.816, 2.252], [-6.291, -7.264, 2.252], [-4.718, -4.54, 2.252], [-3.145, -1.816, 2.252], [-3.145, -7.264, 2.252], [-6.291, -5.448, 2.919], [-4.718, -2.724, 2.919], [-3.145, 0.0, 2.919], [-3.145, -5.448, 2.919], [-1.573, -2.724, 2.919], [0.0, 0.0, 2.919], [-6.291, -5.452, 4.814], [-4.717, -2.726, 4.816], [-3.147, 0.003, 4.815], [-3.148, -5.447, 4.818], [-1.572, -2.724, 4.814], [0.003, 0.003, 4.816], [-1.57, -4.542, 5.38], [-6.289, -1.814, 5.374], [-6.289, -7.263, 5.4], [-4.725, -4.541, 5.39], [-3.145, -1.812, 5.383], [-3.145, -7.263, 5.38], [-6.286, -1.81, 7.33], [-3.141, -1.801, 7.345], [-3.142, -7.262, 7.343], [-1.564, -4.554, 7.341], [-4.74, -4.552, 7.361], [-6.288, -7.264, 7.381], [-3.147, -5.442, 7.978], [-4.713, -2.717, 7.984], [-1.566, -2.728, 7.977], [-0.007, -0.01, 8.006], [-4.703, -8.166, 8.033], [-6.308, -5.458, 8.061], [-3.145, -5.426, 9.864], [-4.718, -2.742, 9.859], [-1.564, -2.738, 9.842], [-1.614, -8.168, 9.904], [-4.639, -8.105, 9.944], [-6.335, -5.491, 10.011], [-4.734, -4.554, 10.395], [-3.093, -7.189, 10.542], [-1.619, -4.518, 10.58], [-3.105, -1.806, 10.552], [-6.313, -7.343, 10.565], [-6.29, -1.833, 10.552], [-4.635, -0.975, 12.182], [-4.585, -4.263, 12.304], [-2.094, -6.191, 12.604], [-1.559, -2.7, 12.67], [-6.264, -4.806, 13.208], [0.258, 0.068, 13.937], [-6.424, -1.18, 13.883], [-6.995, -4.588, 14.293], [-3.132, -1.303, 14.211], [-3.39, -5.752, 14.589], [-5.796, -6.9, 14.926], [-5.015, -3.158, 14.909], [-3.277, -1.331, 15.518], [-3.937, -5.504, 15.757], [-1.039, -0.126, 16.075], [-1.823, -4.268, 16.32], [-6.407, -2.15, 16.911], [-7.175, -6.283, 16.99], [-5.895, -3.278, 17.324], [-6.664, -7.431, 17.304], [-4.075, -1.352, 17.803], [-4.877, -5.361, 17.939], [-3.08, -3.446, 18.574], [-3.846, -7.538, 18.471], [-2.576, -4.583, 18.918], [-1.781, -0.492, 18.819], [-0.794, -2.636, 19.467], [-1.585, -6.714, 19.476], [-6.095, -4.769, 20.233], [-5.297, -0.688, 20.151], [-5.595, -5.9, 20.536], [-4.83, -1.822, 20.501]]}}], "notes_on_the_results": {"notes": ["in cell 1 the two interfaces together hold much more N than the semiconductor's formula gives, as the search could add and remove atoms; a real contact with less N to draw on could have another barrier", "the relaxation of cell 1 stopped before it had settled, so those values aren't a fully relaxed interface's", "the search could add or remove atoms at the chemical potentials given, as if from a reservoir, and the interface energy includes what that gained; had the two crystals been their only source, with pure elements left over or the alloy's proportions shifted, the same cells would give 1.84 J/m², or less if those elements reacted in turn"]}, "run_times": ["structure search with the learned potential PET-MAD, 8 runs (107 to 202 atoms): 542 to 1,026 s each on 16 vCPUs (AMD EPYC, Intel Xeon).", "r²SCAN relaxation in our DFT code, 4 runs (107 to 190 atoms): 229 to 384 s each on 16 vCPUs (AMD EPYC, Intel Xeon).", "r²SCAN single point in our DFT code (107 atoms): 275 s on 16 vCPUs (Intel Xeon).", "r²SCAN single point in our DFT code, 3 runs (145 to 190 atoms): 82 to 222 s each on 16 vCPUs (AMD EPYC, Intel Xeon)."]}